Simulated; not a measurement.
{"formula": "Sc3Ni2Zn3", "space_group": "P-62m", "property": "relaxed structure and formation energy", "method": {"name": "r²SCAN", "program": "dft", "known_error": "On alloys and other crystals with few anions or none in our tests, it missed measured formation enthalpies by 0.05 eV per atom and volumes by 1.5% on average. Its competing phases and elements may have used any of our builds. Put on one zero, their energies agreed within 0.13 meV per atom in nine of ten, but about one magnetic run in fifty ended in another state."}, "notes": ["A learned potential took the relaxation's first steps, and DFT finished it. No distortion of lower symmetry was looked for, except any that an order of spins or orbitals brings, so the crystal may be unstable against one.", "The hull is built from a list of measured and predicted phases of these elements, in the same method. Most of those were relaxed by a learned potential and then loosely by DFT, which in a few left the potential's cell as it was.", "In our tests the cohesive energies of 22 transition metals missed by 0.4 eV per atom on average, and a compound carries its elements' errors in proportion.", "The states at the Fermi level are averaged over about 0.1 eV.", "The formation energy is relative to hcp Sc (ferromagnetic in r²SCAN, unlike the real metal; the moments lower that metal by about 40 meV per Sc atom), ferromagnetic fcc Ni and hcp Zn.", "Our list of phases has no other structure of this formula, so none was compared."], "structure": {"cell": {"a": 6.737, "c": 3.35}, "sites": [["Sc", "3f", 0.4157, 0, 0], ["Ni", "2d", "1/3", "2/3", 0.5], ["Zn", "3g", 0.7686, 0, 0.5]], "relaxed_in": "r²SCAN", "before_relaxation": {"source": "a calculated one from the Alexandria database", "space_group": "P-62m", "cell": {"a": 6.777, "c": 3.398}, "sites": [["Sc", "3f", 0.4148, 0, 0], ["Ni", "2d", "1/3", "2/3", 0.5], ["Zn", "3g", 0.7688, 0, 0.5]]}}, "values": {"formation_energy_eV_per_atom": -0.417, "energy_above_hull_meV_per_atom": 45, "cohesive_energy_eV_per_atom": 3.64, "band_gap_eV": 0.0, "states_at_fermi_level_per_eV_per_atom": 0.64, "unenhanced_sommerfeld_coefficient_mJ_per_K2_per_mol_of_atoms": 1.52, "density_g_per_cm3": 5.65, "volume_Å3_per_atom": 16.46, "magnetic_order": "none", "dimensions_of_bonding": 3, "is_polar": false, "nearest_neighbours_Å": {"Sc–Ni": 2.63, "Ni–Zn": 2.66}, "neighbours": {"Sc": "4 Ni at 2.63 Å, 6 Zn (2 at 2.91 and 4 at 2.95 Å) and 6 Sc (2 at 3.35 and 4 at 3.51 Å)", "Ni": "6 Sc at 2.63 Å and 3 Zn at 2.66 Å", "Zn": "2 Ni at 2.66 Å, 2 Zn at 2.70 Å and 6 Sc (2 at 2.91 and 4 at 2.95 Å)"}, "shortest_distances_of_other_pairs_Å": {"Ni–Ni": 3.35}, "lowest_mixture_of_other_formulas": [{"formula": "ScNiZn", "space_group": "Cmcm", "share_of_atoms": 0.75, "formation_energy_eV_per_atom": -0.48, "structure_is_by_analogy": true}, {"formula": "ScZn", "space_group": "Pm-3m", "share_of_atoms": 0.25, "formation_energy_eV_per_atom": -0.407, "structure_is_from": "the Materials Project"}], "energy_above_that_mixture_meV_per_atom": 45}, "notes_on_the_results": {"notes": ["The relaxed crystal is itself among the listed phases, one from Alexandria.", "No lower state came from starting with parallel or opposed spins."]}, "run_times": {"relaxation_and_ground_state": ["The learned potential PET-OMat, first guess at the structure, which DFT may not use (8 atoms): 8 s on 4 vCPUs (Intel Xeon).", "r²SCAN single point, 11 runs: from 9 s (8 atoms, 297 k-points, light settings) to 36 s (16 atoms, 162 k-points, spin-polarised, light settings) on 4 vCPUs (AMD EPYC), summing to 3.5 min.", "r²SCAN single point, 3 runs (16 atoms, spin-polarised, light settings): from 21 s (216 k-points) to 22 s (198 k-points) on 16 vCPUs (AMD EPYC), summing to 65 s.", "r²SCAN relaxation (8 atoms, 396 k-points, 5 steps): 20 s on 4 vCPUs (AMD EPYC).", "r²SCAN single point with band energies (8 atoms, 432 k-points, bands at 162 k-points): 27 s on 4 vCPUs (AMD EPYC).", "Together these used 35 vCPU-minutes."]}}